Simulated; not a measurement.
{"formula": "LiLa4AuO8", "space_group": "Cmmm", "property": "lattice thermal conductivity", "of": {"temperature_K": 600}, "method": {"name": "the phonons' Boltzmann equation with three-phonon, four-phonon and isotope scattering, and wave-like tunnelling between branches, on forces from r²SCAN", "program": "The DFT code, phono3py 4.13 and FourPhonon 1.3, with our own scripts for the force constants", "known_error": "In our tests near 300 K, some in PBEsol, crystals that were too anharmonic for this method or had imaginary modes came out at 0.3 to 4 times the measured value."}, "notes": ["An element's sites are numbered in the order in which the structure lists them.", "Wavevectors q are in the reciprocal axes of the conventional cell. After ≡ comes the shortest equivalent one.", "The values leave out spin–orbit coupling.", "The remaining notes are on the crystal's structure and ground state.", "In our tests on compounds of Rh, Ir, Pd, Pt or Au with oxygen or a halogen, the gap in r²SCAN was typically 30 to 50% narrower than HSE06's, which may itself be too wide."], "caution": "Some of these results are doubtful; see the notes after them.", "structure": {"cell": {"a": 5.753, "b": 12.485, "c": 5.753}, "sites": [["Li", "2a", 0, 0, 0], ["La", "4i", 0, 0.351, 0], ["La", "4j", 0, 0.1496, 0.5], ["Au", "2c", 0.5, 0, 0.5], ["O", "8m", 0.25, 0.25, 0.2493], ["O", "8o", 0.2525, 0, 0.2526]], "relaxed_in": "r²SCAN", "starting_structure": "a measured one from the Crystallography Open Database"}, "values": {"conductivity_W_per_m_K": null}, "ground_state": {"method": "r²SCAN", "program": "dft", "energy_above_hull_meV_per_atom": 0, "magnetic_order": "none"}, "notes_on_the_results": {"notes": ["The conductivity isn't settled, since at 600 K the calculated widths of its phonons are on average 8.4% of their frequencies, and we trust this perturbation theory only up to 8%. Without four-phonon scattering, whose calculated rates are unsure once they are so high, the mean width would be 5.4%. The fitted force constants give no imaginary phonon.", "The solution itself came to 2.54 W/(m K), as a mean over directions. That and the figures below may be far off, and count as no values. In our tests, crystals that were too anharmonic mostly came out at 0.4 to 0.9 times their measured conductivities, but CuI at 4 times. The force constants were fitted to the forces in 100 randomly displaced supercells, with Born charges found by perturbation theory with r²SCAN.", "By direction, the solution came to 2.92 W/(m K) along a, 1.85 along b and 2.85 along c.", "The heat capacity is 2.67 MJ/(m³ K). In displacements as large as classical thermal motion's, the cubic forces are 22% of the harmonic ones. The strongest bonds set that figure, which says little of a loosely held atom. Over all the modes, most of which carry little heat, the phonons' widths are on average 8.4% of their frequencies, and would be 5.4% without four-phonon scattering. Four-phonon collisions make 17% of the scattering of those that carry the heat.", "Half of the heat is carried by phonons below 66 cm⁻¹, and nine tenths below 351, in a spectrum that reaches 633. Half is carried by free paths of over 7.7 nm, in modes that hold 1.4% of the heat capacity. Half is carried by phonons that are faster than 2.9 km/s, and half by those that live longer than 3.0 ps. These medians follow whichever modes still carry the heat, so more scattering can raise them.", "By frequency, in steps of 50 cm⁻¹ from zero, the shares of the heat are 35, 35, 10, 3, 2, 2, 3 and 5%, with 5% above 400. By branch, counted from the lowest at each wavevector, the first 6 carry 13, 29, 24, 2, 2 and 2%, and the other 36 together 28%.", "These are the 8 modes with the largest shares of the heat on this mesh of 486 wavevectors, each with its number of equivalent wavevectors, its frequency, speed and lifetime, and their joint share: branch 2 at q = (1/9, 0, 1/9), ×4, 34 cm⁻¹, 3.6 km/s, 27 ps, 4.1%; branch 3 at q = (1/9, 0, 0), ×2, 39 cm⁻¹, 5.9 km/s, 17 ps, 3.8%; branch 3 at q = (0, 0, 1/9), ×2, 39 cm⁻¹, 5.9 km/s, 16 ps, 3.5%; branch 3 at q = (0, 1/3, 0), ×2, 47 cm⁻¹, 5.0 km/s, 13 ps, 3.0%; branch 2 at q = (0, 1/3, 1/9), ×4, 37 cm⁻¹, 3.3 km/s, 14 ps, 2.3%; branch 2 at q = (1/9, 1/3, 1/9), ×8, 39 cm⁻¹, 3.2 km/s, 8.8 ps, 2.2%; branch 2 at q = (1/9, 1/3, 0), ×4, 36 cm⁻¹, 3.3 km/s, 14 ps, 2.2%; branch 1 at q = (1/9, 1/3, 1/9), ×8, 39 cm⁻¹, 3.2 km/s, 8.5 ps, 2.1%. The modes nearest Γ also stand for the longer waves that the mesh misses, so their shares, and those of the lowest frequencies, depend on the mesh. The four-phonon rates are sampled at random, so the lifetime and share of a mode that is scattered mostly that way can be far off.", "It would be 20% higher without four-phonon scattering, the same with one isotope of each element, and the same by relaxation times, which treat every collision as resisting the flow. Tunnelling between modes gives 21% of it, or 0.54 W/(m K), which is left out of the shares of the heat above. Our own correction for the longest sound waves, which phono3py's mesh samples poorly, gives 9% of the conductivity. In grains of 100 nm, whose walls scatter every phonon, it is 2.22 W/(m K), or 87% as much. That includes 0.54 W/(m K) of tunnelling, which was calculated again with the walls' scattering added to the modes' widths. Of the heat in those grains, tunnelling aside, half is carried below 77 cm⁻¹ and nine tenths below 358, and the lowest three branches carry 60%. With tunnelling, the conductivity within such a grain is 2.54 W/(m K) along a, 1.62 along b and 2.49 along c. Tunnelling isn't calculated again for the mean values without four-phonon scattering and with one isotope of each element, but is held at 0.54 W/(m K).", "By the fitted force constants, the lowest optical mode at Γ is 90 cm⁻¹, with 100% of its kinetic energy on O (96% on O2); and the lowest mode of the waves that double the cell, at the zone-boundary point q = (1, 0, 0) ≡ (0, 1, 0), is 53 cm⁻¹, moving the atoms mostly along a, with 90% of its kinetic energy on La (47% on La1 and 42% on La2) and 10% on O (10% on O1). A mode can be low because its atoms are heavy, so these shares needn't show which atom is held most loosely.", "At 600 K its phonons are strongly damped. Heat then also shifts their frequencies, which is left out, and can change the value by a third or more.", "A separate calculation of its harmonic spectrum, by frozen waves, found no imaginary mode at its own wavevectors."]}, "run_times": {"this_property": ["Drawing of randomly displaced supercells: 2 s on 4 vCPUs (AMD EPYC).", "r²SCAN single point, 68 runs: from 7 s (56 atoms, 6 k-points) to 24 s (70 atoms, 2×2×2 k-mesh) on 16 vCPUs, summing to 14 min.", "r²SCAN single point, 36 runs: from 13 s (42 atoms, 4 k-points) to 28 s (56 atoms, 4 k-points) on 4 vCPUs (AMD EPYC), summing to 12 min.", "r²SCAN DFPT permittivity and Born charges with their ground state (14 atoms, 96 k-points, further k-points of its own for the field's response): 16 s on 16 vCPUs (AMD EPYC).", "phono3py and FourPhonon, phonon Boltzmann transport with three-phonon scattering and randomly sampled four-phonon processes, after a fit of force constants to given forces (14 atoms, 486 three-phonon q-points): 3.5 min on 16 vCPUs (Intel Xeon).", "Together these used 5.6 vCPU-hours."]}}